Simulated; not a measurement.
{"film": "amorphous InGaZnO₄ of low density (5.53 g/cm³)", "defect": "one H in an oxygen vacancy", "method": "Plane-wave PAW DFT in VASP 6.6.1, with the potentials In_d, Ga_d_GW, Zn, O and H, at 450 eV, in a periodic amorphous cell of about 72 metal atoms, made self-consistent at the one k-point (¼, ¼, ¼). Each run begins with a rough one in PBEsol, which in a charged cell gives a BRMIX warning, as it starts from neutral atoms. Every run is a single point at a structure that r²SCAN relaxed in our DFT code, in a cell that a learned potential had quenched. A defect's structure is a minimum from a search about one site. It needn't be the lowest there, nor its charge the stable one. The cell has one defect for about 100 O, and a uniform background cancels any charge. Its O are matched to the perfect film's by the least movement, which also names any vacant site, and a distance from the defect is from the nearest of that site and its H. r²SCAN and LAK are meta-GGAs, and HSE06 is a screened hybrid. A hyperfine coupling, as ESR or ENDOR sees it, is between the cell's one unpaired electron and a nucleus, with the atoms at rest, scalar relativity and no spin–orbit coupling. It has an isotropic (Fermi contact) part and a dipolar one, and its principal values include both. The core's polarisation is included for O, and left out for the metals. The nuclear g-factors are 5.586 for ¹H, −0.758 for ¹⁷O, 1.231 for ¹¹⁵In, 1.344 for ⁶⁹Ga and 0.350 for ⁶⁷Zn, from PySCF's table. An atom's spin is that within its own sphere, so the atoms' spins add up to less than one, and H's small sphere holds only about 37% of a neutral H atom's. The spread is the share of the atoms over which the spin lies, by the participation ratio of their spins' sizes. The pattern's standard deviation is that in field of all the ESR lines together, resolved splittings included, from the couplings of all the cell's In, Ga and H, taken as those isotopes, over all directions, at a g of 2 and in a much greater field. It isn't one line's width, and where one nucleus gives most of it, ESR may see separate lines. In, Ga and Zn count as bonded to O within 2.65, 2.35 and 2.5 Å, and to H within 2.45, 2.2 and 2.25, and H to O within 1.3.", "film's_making": "The film is modelled by 8 cubic, periodic and stoichiometric cells of 168 atoms, with no surface and no hydrogen of their own. A learned potential cooled each from a melt, at 10 K/ps from 1,900 to 700 K, in a swollen box that it then released, which left it less dense, with wider voids. r²SCAN relaxed the cells to zero pressure, though a cube keeps a shear stress of about 1 GPa, and aged them: it put a vacancy (neutral, and +2) or a proton at each O, or a hydride beside each metal atom, relaxed, undid that and relaxed again, and kept any form that was over 0.04 eV lower with no O–O or metal–metal bond. A wider search can still find lower ones. A sputtered or ALD film isn't made so, and its structure may differ.", "known_errors": "Such a form is almost never the stable one, and many sites have none. Of about 2,100, 99% lay over the mean of the two neighbouring charges in HSE06, and a neutral H atom by 1.7 to 3.2 eV. In eight small radicals in r²SCAN, each element's largest principal values were on average within 3% of those of PySCF with all electrons. In another, whose spin lies in a p orbital of O, r²SCAN's isotropic part there was 50% too large, and HSE06's 4%. At a Zn with spin in its d shell, the core's term that is left out can exceed the isotropic coupling. In six defects' cells in r²SCAN, four k-points moved the largest isotropic coupling by at most 3%, though in three the gap closed, so a larger cell, which wasn't tried, might not hold the electron so. LAK's and HSE06's values are at r²SCAN's structure, and would differ at their own. No second code has repeated a film.", "lab_check": "Against the largest principal values at ten nuclei, of interstitial Zn in ZnSe, H in CaF₂, muonium in MgO and the radicals ZnH, GaO and InO, HSE06's median miss was 5%, with eight within 30%, which passes our bars of 15% and three quarters. r²SCAN's was 5%, and LAK's 6%. But the only Ga and In among them, in GaO and InO, were 46 and 68% too small in HSE06, 30 and 44% in r²SCAN, and 10 and 12% in LAK. We found no measured coupling of a vacancy, or in a film.", "series": "Hyperfine couplings: single H atoms in oxygen vacancies in amorphous InGaZnO₄ of low density (5.53 g/cm³)", "cell": {"name": "cell 5, site 152", "atoms_with_no_defect": "In24 Ga24 Zn24 O96", "side_Å": 13.09, "film's_density_g/cm³": 5.53}, "charge": "0", "hydrogen_is": "H on metal", "metals_about_the_vacant_site_in_the_perfect_film": "In2Zn", "atoms_within_4_Å_of_the_defect_or_described_below,_by_their_numbers_in_this_cell,_xyz_in_Å": "the vacant site: -0.66 0.58 2.22; H 167: 0.00 0.00 0.00; In 1: 1.10 -0.43 1.21; In 7: -1.79 -0.14 3.61; O 76: -0.65 2.27 -0.03; Zn 54: -0.65 2.94 1.75; O 81: 1.55 -0.28 3.23; O 107: -2.17 -1.37 0.30; O 126: 3.00 -0.40 0.31; O 154: -1.21 0.99 5.22; Ga 38: -1.71 -2.27 -1.22; O 119: 0.48 -2.52 1.73; O 105: 0.13 -2.81 -1.34; O 159: 1.22 0.28 -2.91; Ga 44: 0.88 2.95 -0.84; O 140: 0.72 3.41 2.89; O 153: 2.14 2.42 0.33; In 5: 0.67 1.77 4.93; Zn 60: -1.56 -2.52 1.72; O 142: -3.71 0.87 3.44; O 164: -2.54 3.29 1.91; O 84: -0.45 -1.59 4.82; O 78: -1.49 -1.41 -2.82; In 6: -2.59 2.38 -0.64; O 106: -2.68 -2.14 3.39; In 22: 0.58 -1.71 -3.11; Ga 26: -3.97 2.16 2.20; O 115: -4.08 1.32 0.49; In 9: 1.13 -2.47 3.88; O 82: -3.06 1.16 -2.28; In 10: -1.84 -3.19 5.13; In 21: -0.72 -0.52 -6.36", "about_this_form": ["A wider search in r²SCAN has since found a lower form at this site and charge.", "The perfect film here is a lower form of the cell, to which the search for this defect led."], "electrons": "one more than O²⁻, OH⁻, H⁻ and H₂ need", "spin's_spread": {"r²SCAN": 0.029, "LAK": 0.029, "HSE06": 0.025}, "atom_with_the_most_spin_in_its_sphere": {"r²SCAN": "In 7", "LAK": "In 7", "HSE06": "In 7"}, "nuclei,_which_are_any_H_and_the_atoms_with_the_most_spin_or_contact_density": [{"nucleus": "¹H of atom 167", "neighbours_(and_how_many_O_each_metal_has)": "In at 1.68 Å (3 O); nearest O at 2.36 and 2.58 Å", "spin_in_s,_p_and_d": {"r²SCAN": "0.019 0.000 0.000", "LAK": "0.021 0.000 0.000", "HSE06": "0.016 0.000 0.000"}, "isotropic_coupling_MHz": {"r²SCAN": 74.8, "LAK": 80.6, "HSE06": 62.0}, "principal_values_MHz": {"r²SCAN": [73.5, 73.6, 77.3], "LAK": [79.3, 79.6, 83.1], "HSE06": [60.6, 60.7, 64.9]}}, {"nucleus": "¹¹⁵In of atom 7", "neighbours": "O at 2.05, 2.18, 2.20 and 2.31 Å; nearest metal Zn at 3.04 Å", "from_the_defect_Å": 1.93, "in_the_perfect_film": "O at 2.03, 2.08, 2.14, 2.15 and 2.26 Å; nearest metal Zn at 3.14 Å", "moved_from_there_Å": 0.16, "spin_in_s,_p_and_d": {"r²SCAN": "0.150 0.100 0.003", "LAK": "0.159 0.106 -0.001", "HSE06": "0.173 0.098 0.006"}, "isotropic_coupling_MHz": {"r²SCAN": 4706, "LAK": 4827, "HSE06": 4894}, "principal_values_MHz": {"r²SCAN": [4603, 4604, 4911], "LAK": [4718, 4719, 5045], "HSE06": [4786, 4789, 5107]}}, {"nucleus": "¹⁷O of atom 154", "neighbours_(and_how_many_O_each_metal_has)": "In at 2.05 Å (5 O), In at 2.05 Å (4 O), In at 2.19 Å (6 O)", "from_the_defect_Å": 3.08, "in_the_perfect_film": "In at 2.03 Å (5 O), In at 2.06 Å (5 O), In at 2.17 Å (6 O)", "moved_from_there_Å": 0.06, "spin_in_s,_p_and_d": {"r²SCAN": "0.004 0.082 0.000", "LAK": "0.004 0.084 0.000", "HSE06": "0.005 0.082 0.000"}, "isotropic_coupling_MHz": {"r²SCAN": -34.9, "LAK": -38.1, "HSE06": -34.1}, "principal_values_MHz": {"r²SCAN": [-18.5, -19.6, -66.6], "LAK": [-22.7, -23.7, -67.9], "HSE06": [-17.4, -18.5, -66.3]}}, {"nucleus": "¹⁷O of atom 142", "neighbours_(and_how_many_O_each_metal_has)": "Ga at 1.81 Å (4 O), Ga at 1.88 Å (4 O), In at 2.18 Å (4 O)", "from_the_defect_Å": 3.3, "in_the_perfect_film": "Ga at 1.81 Å (4 O), Ga at 1.89 Å (4 O), In at 2.15 Å (5 O)", "moved_from_there_Å": 0.02, "spin_in_s,_p_and_d": {"r²SCAN": "0.006 0.033 0.000", "LAK": "0.006 0.036 0.000", "HSE06": "0.007 0.032 0.000"}, "isotropic_coupling_MHz": {"r²SCAN": -58.4, "LAK": -58.2, "HSE06": -59.7}, "principal_values_MHz": {"r²SCAN": [-51.7, -51.8, -71.7], "LAK": [-51.5, -51.6, -71.4], "HSE06": [-53.0, -53.2, -72.9]}}, {"nucleus": "⁶⁷Zn of atom 54", "neighbours": "O at 1.85, 1.90 and 1.93 Å; nearest metal Ga at 3.01 Å", "from_the_defect_Å": 2.41, "in_the_perfect_film": "O at 1.92, 1.96, 1.98 and 2.01 Å; nearest metal In at 3.07 Å", "moved_from_there_Å": 0.44, "spin_in_s,_p_and_d": {"r²SCAN": "0.000 0.003 0.005", "LAK": "0.000 0.003 0.006", "HSE06": "0.001 0.004 0.003"}, "isotropic_coupling_MHz": {"r²SCAN": 1.8, "LAK": -1.8, "HSE06": 2.0}, "principal_values_MHz": {"r²SCAN": [0.1, 1.1, 4.3], "LAK": [0.9, -2.6, -3.6], "HSE06": [0.5, 1.2, 4.3]}}, {"nucleus": "¹¹⁵In of atom 10", "neighbours": "O at 2.09, 2.15, 2.18, 2.20, 2.25 and 2.26 Å; nearest metal Ga at 2.79 Å", "from_the_defect_Å": 4.91, "in_the_perfect_film": "O at 2.09, 2.15, 2.17, 2.24, 2.25 and 2.26 Å; nearest metal Ga at 2.80 Å", "moved_from_there_Å": 0.02, "spin_in_s,_p_and_d": {"r²SCAN": "0.003 0.000 0.001", "LAK": "0.002 0.000 0.001", "HSE06": "0.003 0.000 0.001"}, "isotropic_coupling_MHz": {"r²SCAN": 78.4, "LAK": 64.3, "HSE06": 70.2}, "principal_values_MHz": {"r²SCAN": [77.2, 78.0, 80.0], "LAK": [63.1, 63.8, 66.0], "HSE06": [69.1, 69.7, 71.7]}}, {"nucleus": "¹¹⁵In of atom 21", "neighbours": "O at 2.10, 2.10, 2.19, 2.21, 2.22 and 2.35 Å; nearest metal In at 3.23 Å", "from_the_defect_Å": 4.65, "in_the_perfect_film": "O at 2.10, 2.12, 2.17, 2.23, 2.23 and 2.33 Å; nearest metal In at 3.23 Å", "moved_from_there_Å": 0.03, "spin_in_s,_p_and_d": {"r²SCAN": "0.003 0.000 0.001", "LAK": "0.002 0.000 0.001", "HSE06": "0.003 0.000 0.001"}, "isotropic_coupling_MHz": {"r²SCAN": 76.4, "LAK": 62.5, "HSE06": 71.6}, "principal_values_MHz": {"r²SCAN": [75.3, 75.9, 78.0], "LAK": [61.2, 62.0, 64.2], "HSE06": [70.5, 71.0, 73.3]}}, {"nucleus": "¹¹⁵In of atom 1", "neighbours": "O at 2.08, 2.10 and 2.24 Å; H at 1.68 Å; nearest metal In at 3.37 Å", "from_the_defect_Å": 1.68, "in_the_perfect_film": "O at 2.06, 2.07, 2.10 and 2.18 Å; nearest metal In at 3.27 Å", "moved_from_there_Å": 0.32, "spin_in_s,_p_and_d": {"r²SCAN": "-0.006 0.001 0.006", "LAK": "-0.008 -0.001 0.007", "HSE06": "-0.005 0.003 0.005"}, "isotropic_coupling_MHz": {"r²SCAN": -176, "LAK": -235, "HSE06": -158}, "principal_values_MHz": {"r²SCAN": [-164, -180, -185], "LAK": [-221, -239, -245], "HSE06": [-147, -162, -167]}}], "ESR_pattern's_standard_deviation_mT": {"whole": {"r²SCAN": 483.6, "LAK": 496.3, "HSE06": 502.8}, "without_the_nucleus_that_adds_most": {"r²SCAN": 22.8, "LAK": 27.1, "HSE06": 20.7}}, "run_times": ["r²SCAN single point with spin, and hyperfine couplings, in VASP (168 atoms): 2,546 s on 16 vCPUs (AMD EPYC).", "LAK single point with spin, and hyperfine couplings, in VASP (168 atoms): 2,748 s on 16 vCPUs (AMD EPYC).", "HSE06 single point with spin, and hyperfine couplings, in VASP (168 atoms): 3,371 s on 32 vCPUs (AMD EPYC)."]}